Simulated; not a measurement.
{"formula": "PtCu2Zn", "space_group": "Pmmn", "property": "plasma frequency and Fermi velocity", "method": {"name": "r²SCAN", "program": "The DFT code and BoltzTraP2 26.3.1", "known_error": "In our tests on 28 metals, its plasma frequencies missed the measured ones by 13% in the median and were mostly too high, most of all in the magnets Fe and FeSn, at 1.7 and 2.6 times the measured."}, "notes": ["BoltzTraP2 interpolated the bands from 833 irreducible k-points. The sums over the Fermi surface are at 300 K, without spin–orbit coupling. The plasma frequency is Drude's, unscreened. All electrons are taken to have one mean free path λ, which isn't calculated. Correlations that make electrons heavier are left out."], "caution": "The crystal's structure or ground state is in some doubt; see the notes after the results.", "values": {"plasma_frequency_eV": 6.36, "rms_fermi_velocity_1e5_m_per_s": 8.01, "resistivity_times_mean_free_path_1e-16_ohm_m2": 10.1, "lowest_plasma_frequency_eV": 6.15, "highest_plasma_frequency_eV": 6.57, "resistivity_times_mean_free_path_along_best_axis_1e-16_ohm_m2": 9.71, "resistivity_times_mean_free_path_along_worst_axis_1e-16_ohm_m2": 10.4}, "structure": {"origin_choice": 2, "cell": {"a": 4.279, "b": 5.214, "c": 4.636}, "sites": [["Pt", "2a", 0.25, 0.25, 0.1639], ["Cu", "4e", 0.25, 0.5008, 0.6574], ["Zn", "2b", 0.25, 0.75, 0.1672]], "relaxed_in": "r²SCAN", "starting_structure": "a calculated one from the Open Quantum Materials Database"}, "ground_state": {"method": "r²SCAN", "program": "dft", "energy_above_hull_meV_per_atom": 54, "magnetic_order": "none"}, "notes_on_the_results": {"notes": ["The plasma frequency is 6.57 eV along a, 6.35 along b and 6.15 along c, with a root mean square of 6.36. On their own k-mesh, these sums have 0.31 states per eV and atom at the Fermi level.", "The resistivity times λ is 9.71 × 10⁻¹⁶ Ω m² along a, 10.3 along b and 10.4 along c, with a harmonic mean of 10.1.", "The remaining notes are on the crystal's structure and ground state.", "The crystal lies 54 meV per atom above another structure of this formula, one built by analogy in space group P4/mmm."]}, "run_times": {"this_property": ["r²SCAN single point with band energies (8 atoms, 420 k-points, bands at 128 k-points): 32 s on 4 vCPUs (Intel Xeon).", "r²SCAN single point with band energies, 4 runs (8 atoms, 420 k-points): from 9 s (bands at 320 k-points) to 24 s (bands at 833 k-points) on 16 vCPUs (Intel Xeon), summing to 63 s.", "BoltzTraP2, band interpolation and Boltzmann transport, 3 runs (8 atoms, 6 bands): from 13 s (128 irreducible k-points) to 15 s (330 irreducible k-points) on 4 vCPUs (Intel Xeon), summing to 41 s.", "Together these used 22 vCPU-minutes."]}}